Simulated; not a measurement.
{"formula": "Sr2Pd4CuGe3", "space_group": "P-4m2", "property": "optical response and colour of a metal", "method": {"name": "r²SCAN", "program": "dft", "known_error": "In our tests on 21 metals, its reflectance near 633 nm missed the measured one by 4 percentage points in the median, but by 19 to 28 in copper, TiN and AuAl₂, and in an earlier test by 38 in VN."}, "notes": ["The spectrum is that of independent particles, without local fields or spin–orbit coupling. The free electrons' damping isn't calculated, but taken as 0.1 eV. The transitions between bands are smeared by 0.1 eV, and their lifetimes, which would smooth peaks and dips, are left out.", "A reflectance is a flat surface's at normal incidence, and the colour is that of its mirror reflection in daylight. They and ε are means over polarisations. The film is free-standing and has that mean ε, and the sunlight is AM1.5G. The sphere is far smaller than the wavelength, and a value for a range is a mean over photon energy.", "The lowest plasmon is taken as the first energy at which ε₁ rises through zero with an ε₂ under 2, or under 5 if that zero is sharp. The strongest peak of energy loss can lie far higher. Over 8 eV ε₁ often grazes zero, so the plasmon can be many eV wide, and another zero could have counted. Its energy hasn't been tested against measurement."], "structure": {"cell": {"a": 4.377, "c": 10.137}, "sites": [["Sr", "2g", 0, 0.5, 0.2561], ["Pd", "1a", 0, 0, 0], ["Pd", "1b", 0.5, 0.5, 0], ["Pd", "2g", 0, 0.5, 0.6272], ["Cu", "1c", 0.5, 0.5, 0.5], ["Ge", "1d", 0, 0, 0.5], ["Ge", "2g", 0, 0.5, 0.8752]], "relaxed_in": "r²SCAN", "starting_structure": "a calculated one from the Alexandria database"}, "values": {"unscreened_plasma_energy_of_free_electrons_eV": 4.79, "least_unscreened_plasma_energy_over_polarisations_eV": 3.6, "polarisation_of_plasmon_and_onset": "across c", "lowest_plasmon_eV": 12.73, "interband_onset_eV": null, "reflectance_percent": {"450 nm": 46, "550 nm": 54, "633 nm": 63, "650 nm": 64}, "permittivity_at_633_nm": {"ε1": -8.2, "ε2": 10}, "interband_ε2": {"0.5 eV": 67, "0.75 eV": 45, "1 eV": 28, "1.25 eV": 19, "1.5 eV": 15, "2 eV": 9.3, "3 eV": 7.2, "5 eV": 5.4}, "plasmonic_quality_−ε1/ε2_at_633_nm": 0.81, "colour_CIELAB": {"L*": 79, "a*": 4, "b*": 10, "C*": 10}, "sunlight_absorbed_by_an_opaque_piece_percent": 35, "daylight_through_a_10_nm_film_percent": 43, "width_of_hyperbolic_range_eV": 0.0, "absorption_of_a_small_sphere_in_water_um2_per_um3": {"400 to 700 nm": 31, "700 to 1350 nm": 5.9}, "mean_interband_ε2_from_800_to_2500_nm": 32}, "ground_state": {"method": "r²SCAN", "program": "dft", "energy_above_hull_meV_per_atom": 18, "magnetic_order": "none"}, "notes_on_the_results": {"notes": ["The free electrons' plasma energy is 4.79 eV (5.3 across c and 3.6 along c). The plasmon is given for light polarised across c, where the crystal conducts best. That polarisation's ε₁ first rises through zero at 4.33 eV, but with an ε₂ of 4.5 that is too damped to count as a plasmon. With such a loss a zero counts only if its width is under a fifth of its energy, and this one's width is 2.85 eV. The lowest zero that is sharp, or has little loss, is the plasmon at 12.73 eV.", "For light polarised across c, the ε₂ of the transitions between bands is already over 1 at 0.3 eV, the lowest energy that is looked at, so no onset is given. A clear window, in which it stays under 1 just above the plasmon, is looked for only where the plasmon lies under 5 eV.", "At 633 nm, depending on the polarisation, it reflects 61% across c and 68% along c, a contrast of 7 points.", "Between 0.5 and 5 eV, a small sphere of it in water absorbs with its most prominent peak at 4.00 eV, where its cross-section for each volume is 62 μm² per μm³ and ε is −0.95 + 5.1i for the polarisation that absorbs most. The sphere's plasmon needs ε₁ near −3.5 and a small ε₂.", "From 3.67 eV to 4.33 eV, ε₁ is negative for one polarisation and positive for another, and that is the widest of several such stretches. But to count as hyperbolic it has to be larger in size than ε₂ in both, and no such range is 0.05 eV wide. Within that stretch it comes nearest at 3.80 eV, where ε is −1.3 + 5.8i across c and 0.84 + 4.9i along c."]}, "run_times": {"this_property": ["r²SCAN single point with independent-particle optics (10 atoms, 294 k-points, 147-point k-mesh for the optics, 168 bands, k·p interpolation between the k-points): 1.7 min on 4 vCPUs (AMD EPYC)."]}}